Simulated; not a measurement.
{"formula": "Sr6BiAl(BO3)6", "space_group": "R-3", "property": "surface energy and band edges", "of": {"face": "(1 0 -1 1)", "terminations": ["Sr, with O at 0.15 Å and O at 0.25 Å beneath it as cut", "BO, with BiO2 at 0.42 Å beneath it as cut"]}, "method": {"name": "r²SCAN on a slab", "program": "dft"}, "notes": ["The cut breaks 14.0 Sr–O (2.50 to 2.87 Å), 3.5 Bi–O (2.36 Å) and 1.8 B–O (1.38 Å) bonds per nm², for the two new faces together.", "The slab's two sides differ, so its energy and stress are their means, and any pair of numbers is in the order of the terminations.", "The slab is bare and stoichiometric. A learned potential (PET-OMat) chose its cut.", "The values leave out spin–orbit coupling.", "The remaining notes are on the crystal's structure and ground state.", "With spin–orbit coupling a gap in r²SCAN is usually too narrow, so it needn't be nearer the real one than the gap without."], "caution": "Some of these results are doubtful; see the notes after them.", "structure": {"cell": {"a": 12.234, "c": 9.146}, "sites": [["Sr", "18f", 0.0419, 0.472, 0.3039], ["Bi", "3a", 0, 0, 0], ["Al", "3b", 0, 0, 0.5], ["B", "18f", 0.0572, 0.1914, 0.2471], ["O", "18f", 0.0073, 0.2619, 0.1965], ["O", "18f", 0.0322, 0.866, 0.1572], ["O", "18f", 0.0386, 0.1485, 0.3896]], "relaxed_in": "r²SCAN", "starting_structure": "a calculated one from the Materials Cloud three-dimensional crystals database, as copied in the data set Massive Atomic Diversity", "slab": {"atoms": 96, "thickness_A": 20.8, "surface_cell": {"a": 7.69, "b": 7.69, "gamma": 105.3}}}, "values": {"mean_surface_energy_J_per_m2": null, "ionisation_energy_eV": null, "electron_affinity_eV": null}, "ground_state": {"method": "r²SCAN", "program": "dft", "energy_above_hull_meV_per_atom": 0, "magnetic_order": "none"}, "notes_on_the_results": {"notes": ["As cut, the slab has an electric field inside, from a polar cut or from charge that passes between its sides, and it wasn't relaxed. Another termination of this face needn't have one. Such a field tilts a slab's levels, and makes its energy depend on its thickness. So its figures are unreliable, and none is given as a value.", "The remaining notes are on the crystal's structure and ground state.", "Without spin–orbit coupling, a wide gap in r²SCAN of an oxide of Bi is typically within about 10% of the measured edge of absorption."], "on_the_method": {"known_error": "None applies, since it gives no value."}}, "run_times": {"this_property": ["The learned potential PET-OMat, first guess at the structure, which DFT may not use (32 atoms): 13 s on 4 vCPUs (AMD EPYC).", "The learned potential PET-OMat, screening and relaxations of candidate slabs, 5 runs: from 11 s (at most 128 atoms) to 16 min (at most 128 atoms, 12 faces) on 16 vCPUs, summing to 47 min.", "r²SCAN relaxation in a fixed cell, 6 runs (cell with vacuum): from 1.9 min (160 atoms, 3 k-points, 8 steps) to 6.5 min (256 atoms, 3 k-points, 14 steps) on 16 vCPUs (AMD EPYC), summing to 21 min.", "r²SCAN single point, 12 runs: from 24 s (64 atoms, 24 k-points) to 6.6 min (96 atoms, 64 k-points, cell with vacuum) on 16 vCPUs, summing to 22 min.", "r²SCAN single point, 3 runs (32 atoms): from 30 s (30 k-points) to 46 s (48 k-points) on 4 vCPUs (AMD EPYC), summing to 1.8 min.", "r²SCAN single point with band energies, 3 runs (cell with vacuum): from 5.0 min (256 atoms, 3 k-points, bands at 11 k-points) to 5.5 min (192 atoms, 6 k-points, bands at 14 k-points) on 16 vCPUs (AMD EPYC), summing to 16 min.", "r²SCAN single point with band energies (32 atoms, 3×3×3 k-mesh, bands at 1 k-point): 18 s on 4 vCPUs (AMD EPYC).", "HSE06 single point with band energies (32 atoms, 3×3×3 k-mesh, bands at 3 k-points): 43 s on 16 vCPUs (AMD EPYC).", "HSE06 single point, 2 runs (128 atoms, 2 k-points, cell with vacuum): 18 to 31 min each on 32 vCPUs (AMD EPYC).", "Together these used 55 vCPU-hours.", "These runs were for 4 cuts of its faces together."]}}